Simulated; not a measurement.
{"subject": "Diffusion of one Ag adatom on bare monoclinic ZrO₂(-111)", "series": ["Adatoms on bare monoclinic ZrO₂(-111), in which the adatom changes", "Ag adatoms on bare faces of compounds and semiconductors, in which the substrate changes"], "substrate": "The cell has Zr₃₆O₇₂ and one adatom, in 11.97 × 12.18 Å at 114°, and is 24.3 Å high. The slab was cut from the bulk crystal, with 3 trilayers, of which the lowest is held. Its back is bare. Its lattice constants are r²SCAN+rVV10's. The clean slab was relaxed in each semilocal method, also from one random shake, which found nothing lower by over 0.02 eV.", "method": {"r²SCAN+rVV10": "Plane-wave PAW in the DFT code, with a cutoff of 570 eV (the middle of a smooth one), 2 × 2 k-points centred on Γ, Gaussian smearing of 0.01 eV extrapolated to zero, and a dipole correction. Spin is collinear, with a free moment. Each site and saddle is converged to 0.03 eV/Å on DFT's own forces, and each saddle's DFT curvature along its path is negative or nearly zero, unless a doubt says otherwise. Forces had an SCF tolerance of 1e-6 eV an atom, which is looser than the default. Each energy had the default, and the program's search for lower electronic states.", "rev-vdW-DF2": "Converged in the same way in the same cell, with a cutoff of 510 eV. r²SCAN+rVV10's points didn't give its barriers, so it had a search of its own, from those paths.", "PBEsol": "Converged in the same way in the same cell, with a cutoff of 510 eV. r²SCAN+rVV10's points didn't give its barriers, so it had a search of its own, from those paths.", "HSE06+D3(BJ)": "Single points on r²SCAN+rVV10's structures, at 510 eV, with the search for lower electronic states. D3 has its published weights, under which its coefficients can jump along a path, so the barriers are HSE06's without it. Only each route's highest saddle was repeated.", "search": "The learned potential PET-MAD-S v1.6.0 and then PET-OMat-S v1.0.0, corrected to this case's 154 r²SCAN+rVV10 points, proposed the structures. From 30 unlike places it found 5 sites and traced 8 paths between sites. Exchange with the surface's atoms isn't covered. Every energy here is DFT's, but which sites a saddle joins, and the stability of each point in other directions, rest on that corrected potential. One more round let routes stop at minima beneath the surface that lie above the lowest site, and gave no clearly lower route on the corrected potential.", "left_out": "The energies have no zero-point or thermal part, and no spin–orbit coupling. The cell is neutral, and the surface has no defects but those named."}, "known_errors": ["Against 87 measured barriers on flat faces, mostly of metals, r²SCAN+rVV10's median error is 26% (0.08 eV), more often too high than too low, which misses our mark of 20%. Between cases that share an adatom or a substrate and differ by over 0.1 eV, it has the right order in 169 of 186 pairs, with a mean error of 47% of the mean difference. The measurements have errors too, and those of different laboratories sometimes differ severalfold. Only 9 of them aren't on metals (Ge(001), Si(001), TiO2(110), graphene), and there the median error is 31% (0.09 eV), or 26% in PBEsol.", "Against 26 measured adsorption energies of metal atoms, nearly all on metals, r²SCAN+rVV10's median error is 26% (0.53 eV; always guessing the measured median gives 15%), and it binds too strongly in 21. That misses our mark of 10%.", "A harder search from other starts, begun on another potential, was made for 19 random cases of this sort (4 slower ones, on the less symmetric faces above all, had not ended, and may do worse). It changed 1 of 18 barriers by over 0.03 eV (+0.12 eV), and 3 more had a value in only one of the searches. Rearranged structures are only met by chance, and it met one over 0.1 eV below the usual search's lowest in 4 of those cases. In one its lowest site was 0.1 eV (3%) lower.", "Thicker or wider slabs of this sort weren't tried with an adatom."], "meanings": "An adsorption energy is from the clean slab and the free atom, and is negative where the atom binds. A barrier for hopping is the highest saddle on the lowest route that was found from the adatom's lowest site to a copy of it, less that site's energy. A structure counts as rearranged, and not as a site, if an atom of the slab has left its place, or if the adatom lies over 2 Å below where it would touch the slab from above (by covalent radii).", "doubts": ["Some of these results are doubtful; see the notes after them."], "energies_eV": {"barrier for hopping, in the easiest direction": {"r²SCAN+rVV10": 0.319, "rev-vdW-DF2": 0.24, "PBEsol": 0.269, "HSE06": 0.187}, "adsorption energy": {"r²SCAN+rVV10": -0.936, "rev-vdW-DF2": -0.661, "PBEsol": -0.729, "HSE06+D3(BJ)": -0.795}}, "agreement_between_methods": ["The barrier for hopping spans 0.132 eV among these 4 methods, or 52% of their mean size.", "The adsorption energy spans 0.275 eV among these 4 methods, or 35% of their mean size.", "They agree on the sign of each energy that more than one of them gives."], "rates_per_second": {"about": "At 25, 100, 250 and 400 °C, for crossing one copy of that saddle from the site that its barrier counts from, by transition-state theory with no tunnelling or recrossing. Every method takes r²SCAN+rVV10's prefactors, which treat the adatom alone, on a held slab, as a quantum harmonic oscillator. The prefactors haven't been checked against measurements, and an error of 0.1 eV in a barrier changes a rate 49-fold at 25 °C and 5.6-fold at 400 °C.", "hopping, in the easiest direction": {"prefactor": "3.3e12, 3.3e12, 3.3e12, 3.3e12 (from vibrations of 1.0, 2.1 and 3.0 THz at the site, and 0.8 and 2.5 THz across the saddle)", "r²SCAN+rVV10": "1.3e7, 1.6e8, 2.8e9, 1.3e10", "rev-vdW-DF2": "2.9e8, 1.9e9, 1.6e10, 5.2e10", "PBEsol": "9.4e7, 7.7e8, 8.4e9, 3.2e10", "HSE06": "2.3e9, 9.8e9, 5.2e10, 1.3e11", "fastest_over_slowest": "1.7e2, 61, 19, 9.7"}}, "routes_in_r²SCAN+rVV10": {"barrier for hopping, in the easiest direction": "Routes of this height span the whole plane. On the corrected potential one of them has 6 moves, of 2.6, 2.5, 1.0, 2.2, 2.4 and 2.6 Å, and advances by (-5.6, 3.7) Å."}, "sites_and_saddles_in_r²SCAN+rVV10": {"lowest site": {"nearest_neighbours_A": "1 O at 2.27, 1 O at 2.86, 1 Zr at 2.97, 1 O at 3.23, 1 O at 3.29, 1 O at 3.52, 1 Zr at 3.52", "height_over_the_clean_slab's_outermost_atom_A": 1.16, "most_displaced_atom_of_the_slab": "O, by 0.22 Å", "adatom's_Bader_charge_e": 0.05, "adatom's_Hirshfeld_moment_muB": 0.61, "cell's_moment_muB": 1.0, "highest_filled_and_lowest_empty_level_at_the_sampled_k_points_from_the_vacuum_eV": {"r²SCAN+rVV10": [-4.51, -3.34], "HSE06+D3(BJ)": [-4.53, -2.96]}, "atoms_around_the_adatom_A": "Ag 0.00 0.00 0.00; O -1.15 -1.60 -1.13; O -1.46 0.89 -2.29; Zr 0.54 1.46 -2.53; O 2.50 1.04 -1.77; O 0.95 -0.56 -3.10; O 1.80 -2.56 -1.60; Zr -2.73 -0.76 -2.09; Zr -0.05 -2.49 -2.62; Zr 3.01 -1.01 -2.32; O -0.62 3.24 -2.25"}, "saddle of the hop": {"energy_over_the_lowest_site_eV": 0.319, "nearest_neighbours_A": "1 O at 2.38, 1 O at 2.68, 1 Zr at 3.11", "height_over_the_clean_slab's_outermost_atom_A": 1.73, "most_displaced_atom_of_the_slab": "O, by 0.05 Å", "adatom's_Bader_charge_e": 0.01, "adatom's_Hirshfeld_moment_muB": 0.72, "cell's_moment_muB": 1.0, "highest_filled_and_lowest_empty_level_at_the_sampled_k_points_from_the_vacuum_eV": {"r²SCAN+rVV10": [-4.3, -3.25], "HSE06+D3(BJ)": [-4.24, -2.88]}, "adatom's_rough_share_of_the_motion_along_the_path": 0.97, "atoms_around_the_adatom_A": "Ag 0.00 0.00 0.00; O 1.45 0.75 -1.73; O -1.32 -0.29 -2.31; Zr -0.11 1.66 -2.63; O 1.31 -1.76 -2.86; Zr -0.73 -2.34 -2.88; Zr 2.53 -0.10 -3.18"}, "other site 1": {"energy_over_the_lowest_site_eV": 0.236, "nearest_neighbours_A": "1 O at 2.34, 1 Zr at 3.09, 1 Zr at 3.19", "height_over_the_clean_slab's_outermost_atom_A": 1.41, "most_displaced_atom_of_the_slab": "O, by 0.11 Å", "adatom's_Bader_charge_e": 0.01, "adatom's_Hirshfeld_moment_muB": 0.65, "cell's_moment_muB": 1.0, "highest_filled_and_lowest_empty_level_at_the_sampled_k_points_from_the_vacuum_eV": {"r²SCAN+rVV10": [-4.86, -3.78]}, "atoms_around_the_adatom_A": "Ag 0.00 0.00 0.00; O 0.79 -1.05 -1.94; Zr -1.14 -0.57 -2.82; Zr 1.99 0.96 -2.30; O 0.83 2.86 -1.86; O 0.11 0.99 -3.53; O -2.30 1.25 -2.66; O 3.49 0.04 -1.40; O -3.06 -1.09 -2.33; Zr -1.06 2.91 -2.83"}, "other site 2": {"energy_over_the_lowest_site_eV": 0.294, "nearest_neighbours_A": "1 O at 2.31, 1 Zr at 2.94", "height_over_the_clean_slab's_outermost_atom_A": 1.95, "most_displaced_atom_of_the_slab": "O, by 0.05 Å", "adatom's_Bader_charge_e": 0.03, "adatom's_Hirshfeld_moment_muB": 0.72, "cell's_moment_muB": 1.0, "highest_filled_and_lowest_empty_level_at_the_sampled_k_points_from_the_vacuum_eV": {"r²SCAN+rVV10": [-4.43, -3.24]}, "atoms_around_the_adatom_A": "Ag 0.00 0.00 0.00; O 1.23 -0.23 -1.94; Zr -0.37 0.68 -2.83; O -1.56 -1.27 -2.51; O 0.94 2.33 -2.89; O -1.50 2.57 -2.42"}}, "in_the_other_searches": {"rev-vdW-DF2": {"lowest site": {"nearest_neighbours_A": "1 O at 2.32, 1 O at 2.93, 1 Zr at 3.03, 1 O at 3.24, 1 O at 3.38, 1 O at 3.56, 1 Zr at 3.58", "size_of_the_adatom's_moment_muB": 0.61}, "saddle of the easiest hop": {"nearest_neighbours_A": "1 O at 2.37, 1 Zr at 3.09", "size_of_the_adatom's_moment_muB": 0.72}}, "PBEsol": {"lowest site": {"nearest_neighbours_A": "1 O at 2.25, 1 O at 2.86, 1 Zr at 2.96, 1 O at 3.20, 1 O at 3.24, 1 O at 3.44, 1 Zr at 3.53", "size_of_the_adatom's_moment_muB": 0.59}, "saddle of the easiest hop": {"nearest_neighbours_A": "1 O at 2.36, 1 O at 2.63, 1 Zr at 3.09", "size_of_the_adatom's_moment_muB": 0.68}}}, "clean_surface": {"band_edges_on_a_Γ_centred_2x2_mesh_from_the_vacuum_eV": {"r²SCAN+rVV10": [-6.85, -2.73], "HSE06+D3(BJ)": [-7.54, -2.34]}, "the_same_at_the_k_points_of_the_adatom's_runs,_which_can_miss_the_edges": {"r²SCAN+rVV10": [-6.85, -2.73], "HSE06+D3(BJ)": [-7.54, -2.34]}}, "free_atom": {"moment_muB": {"r²SCAN+rVV10": 1.0, "rev-vdW-DF2": 1.0, "PBEsol": 1.0, "HSE06+D3(BJ)": 1.0}}, "notes_on_the_results": {"doubts": ["The search in rev-vdW-DF2 ended with a site or path that DFT hadn't converged and that might change a barrier."]}, "run_times": ["r²SCAN+rVV10 relaxation of a clean slab (108 atoms): 218 s on 16 vCPUs (AMD EPYC).", "search for sites and paths on the learned potential PET-MAD-S v1.6.0 (109 atoms): 548 s on 16 vCPUs (Intel Xeon).", "r²SCAN+rVV10 single points that steer the search in the DFT code, 35 runs (109 atoms): 107 to 1,484 s each on 16 vCPUs (AMD EPYC, AMD EPYC 9755, Intel Xeon, Intel Xeon 6975P-C).", "search for sites and paths on the learned potential PET-OMat-S v1.0.0, corrected to the DFT points so far, 27 runs (109 atoms): 223 to 2,469 s each on 16 vCPUs (AMD EPYC, Intel Xeon).", "r²SCAN+rVV10 points that settle a minimum, and its search for lower states, in the DFT code, 3 runs (109 atoms): 482 to 724 s each on 16 vCPUs (AMD EPYC, Intel Xeon).", "r²SCAN+rVV10 points that settle a saddle, and its search for lower states, in the DFT code, 11 runs (109 atoms): 328 to 3,108 s each on 16 vCPUs (AMD EPYC, Intel Xeon).", "r²SCAN+rVV10 single point of a clean slab, with the search for lower states, in the DFT code (108 atoms): 150 s on 16 vCPUs (AMD EPYC).", "r²SCAN+rVV10 states of a free atom in the DFT code (1 atoms): 38 s on 8 vCPUs (AMD EPYC).", "r²SCAN+rVV10 single point of a clean slab, for its band edges, in the DFT code (108 atoms): 8 s on one H200.", "r²SCAN+rVV10 single points for the adatom's vibrations in the DFT code, 3 runs (109 atoms): 424 to 1,863 s each on 16 vCPUs (AMD EPYC, Intel Xeon).", "rev-vdW-DF2 relaxation of a clean slab, 2 runs (108 atoms): 67 to 206 s each on 16 vCPUs (AMD EPYC).", "rev-vdW-DF2 single point of a clean slab, with the search for lower states, in the DFT code (108 atoms): 173 s on 16 vCPUs (AMD EPYC).", "rev-vdW-DF2 states of a free atom in the DFT code (1 atoms): 23 s on 8 vCPUs (AMD EPYC).", "rev-vdW-DF2 points that settle a minimum, and its search for lower states, in the DFT code, 5 runs (109 atoms): 441 to 926 s each on 16 vCPUs (AMD EPYC, Intel Xeon).", "rev-vdW-DF2 points that settle a saddle, and its search for lower states, in the DFT code, 18 runs (109 atoms): 255 to 2,255 s each on 16 vCPUs (AMD EPYC, AMD EPYC 9755, Intel Xeon).", "rev-vdW-DF2 single points that steer the search in the DFT code, 38 runs (109 atoms): 64 to 410 s each on 16 vCPUs (AMD EPYC, AMD EPYC 9755, Intel Xeon, Intel Xeon 6975P-C, Intel Xeon Platinum 8124M, Intel Xeon Platinum 8259CL, Intel Xeon Platinum 8375C, Intel Xeon Platinum 8488C).", "PBEsol relaxation of a clean slab, 2 runs (108 atoms): 64 to 181 s each on 16 vCPUs (AMD EPYC).", "PBEsol single point of a clean slab, with the search for lower states, in the DFT code (108 atoms): 227 s on 16 vCPUs (Intel Xeon).", "PBEsol states of a free atom in the DFT code (1 atoms): 12 s on 8 vCPUs (AMD EPYC).", "PBEsol points that settle a minimum, and its search for lower states, in the DFT code, 4 runs (109 atoms): 232 to 624 s each on 16 vCPUs (AMD EPYC, Intel Xeon).", "PBEsol points that settle a saddle, and its search for lower states, in the DFT code, 17 runs (109 atoms): 237 to 3,089 s each on 16 vCPUs (AMD EPYC, Intel Xeon).", "PBEsol single points that steer the search in the DFT code, 28 runs (109 atoms): 68 to 501 s each on 16 vCPUs (AMD EPYC, Intel Xeon).", "HSE06+D3(BJ) single point of a clean slab, with the search for lower states, in the DFT code (108 atoms): 49 s on one H200.", "HSE06+D3(BJ) states of a free atom in the DFT code (1 atoms): 24 s on 8 vCPUs (AMD EPYC).", "HSE06+D3(BJ) single point of a clean slab, for its band edges, in the DFT code (108 atoms): 12 s on one H200.", "HSE06+D3(BJ) single points, with the search for lower states, in the DFT code (109 atoms): 123 s on one H100."]}